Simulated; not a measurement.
{"pair": "Ag–Sn", "atomic_numbers": [47, 50], "series": ["Short-range repulsion between Ag and another atom", "Short-range repulsion between Sn and another atom"], "about": "The energy of two neutral atoms as they're pushed together, over that of the separate atoms in the same method. It sets how an ion scatters and slows in plasma etching, sputtering and implantation. Each value is that of the lowest electronic state found with the nuclei at rest. A real collision can be too fast to stay in that state, and can eject electrons, and in a solid the neighbours change the last few eV.", "method": "All-electron calculations in PySCF, spin-unrestricted, with scalar relativity (spin-free X2C), Gaussian nuclei, density fitting and no spin–orbit coupling. The basis is Dyall's uncontracted all-electron triple-zeta one, to which we added even-tempered diffuse functions, and d and f functions in its gaps. It has no counterpoise correction. Of the functionals, r²SCAN is the main one, and only ωB97M-V has a term for dispersion.", "search": "At each distance r²SCAN searched the spins and the numbers of filled σ, π, δ and φ orbitals, in the like double-zeta basis, with real orbitals and the symmetry C2v. It moved one electron at a time, tried the neighbouring distances' configurations and orbitals, and tried opposite spins on the two atoms. The other methods ranked up to twelve of its configurations within 2 eV of its lowest, in that basis. Its own lowest few and each of theirs were then run in the triple-zeta basis, where each method gives its lowest. They all start from r²SCAN's orbitals, so they can miss a state that it puts higher or lacks, as where Hartree–Fock would part the two spins further, or slide into another of the same symmetry. No solution's stability was tested, so one may be a saddle point, and too high. For each free atom, up to eight within 2 eV were run in every method. A d-block atom was also run from every high-spin filling of its s and d orbitals, and of their hybrids. Under about 100 eV, Hartree–Fock then made a like search of its own for the pair, and gives the lower of its two results. MP2 and CCSD(T) weren't run on that search's states.", "correlated_methods": "CCSD(T) is unrestricted MP2 in the triple-zeta basis, plus the difference between CCSD(T) and MP2 in the double-zeta one, without its highest empty orbitals. For the pair it's the lowest over the configurations that are lowest in r²SCAN, ωB97M-V or MP2. A run with an amplitude over 0.6 has broken down, and isn't counted, for the pair or for an atom. CCSD(T) also needs the same Hartree–Fock determinant in both bases. So under 100 eV it isn't given where a jump in the difference between their MP2 correlation energies suggests otherwise, as at about 0.2% of points. MP2 and CCSD(T) correlate the outer 25 of the 97 electrons, and are given only at distances where a gap still lies between those and the rest. In MP2 tests of four heavy pairs that freeze shallow shells, that raised the repulsion by up to 4% at 20 to 110 eV, and by up to 16% at a few eV.", "formulas": "ZBL, Kr–C and Molière aren't calculations of this pair. They're the general screened Coulomb formulas that simulators of sputtering and implantation use, with the last two on Firsov's screening length, as in SDTrimSP's manual (Mutzke et al., report IPP 2019-02).", "numerical_checks": "A sample of 89 pairs was searched again, about twice as widely. Atoms with open d shells are the hardest to search, and there is one such atom in 39 of those pairs, and two in 14. Of the sample's 1845 distances, the second search was over 0.05 eV lower at 5 (at worst by 0.08 eV, for Mg–La at 2.2 Å, or 4% of its energy of 2.11 eV), and the first at 4 (at worst by 0.12 eV, for Br–Zr at 2 Å, or 7.1% of its energy of -1.67 eV). At 24 test geometries of 12 pairs, a much finer grid, exact integrals on the same density, and dropping fewer nearly dependent functions each moved r²SCAN's repulsion by at most 0.004 eV, and at most 0.7%.", "lab_check": "This sort of pair hasn't been checked against measurements, which we have only for pairs of noble gases. Pairs of noble gases missed our check against 26 curves of 14 pairs, which were fitted to the scattering of fast beams between 1954 and 1974, and mostly come from one review (Leonas, Sov. Phys. Usp. 15, 266 (1973)). At the middles of those curves, from 0.4 to 78 eV, r²SCAN's closest approach is off by a mean 5.4% (the mark was 5%, the signed mean is +3.7% and the worst 13%), CCSD(T)'s by 5.4% and the ZBL formula's by 9.7%. In its changes between pairs, of a mean 0.61 Å, r²SCAN is off by 21% (the mark was a third), with the right sign in 219 of the 222 over 0.1 Å.", "free_atoms_in_r²SCAN": {"Ag": {"spin": 1, "highest_filled_level_eV": -4.94}, "Sn": {"spin": 2, "highest_filled_level_eV": -4.41}}, "energies_eV": [{"distance_Å": 0.35, "r²SCAN": 8937.1, "LDA": 8910.8, "PBE0": 8931.3, "ωB97M-V": 8936.8, "Hartree–Fock": 8953.1, "ZBL": 9120.2, "Kr–C": 8474.2, "Molière": 9543.6}, {"distance_Å": 0.4, "r²SCAN": 6175.1, "LDA": 6153.2, "PBE0": 6170.9, "ωB97M-V": 6175.3, "Hartree–Fock": 6190.0, "ZBL": 6295.7, "Kr–C": 5813.6, "Molière": 6846.1}, {"distance_Å": 0.45, "r²SCAN": 4469.1, "LDA": 4450.9, "PBE0": 4466.2, "ωB97M-V": 4469.9, "Hartree–Fock": 4484.2, "ZBL": 4468.4, "Kr–C": 4094.8, "Molière": 5017.0}, {"distance_Å": 0.5, "r²SCAN": 3330.6, "LDA": 3315.6, "PBE0": 3328.9, "ωB97M-V": 3332.2, "Hartree–Fock": 3345.4, "ZBL": 3243.8, "Kr–C": 2947.8, "Molière": 3734.7}, {"distance_Å": 0.6, "r²SCAN": 1897.9, "LDA": 1885.0, "PBE0": 1896.1, "ωB97M-V": 1899.0, "Hartree–Fock": 1911.6, "ZBL": 1801.5, "Kr–C": 1609.6, "Molière": 2139.7}, {"distance_Å": 0.7, "r²SCAN": 1089.8, "LDA": 1080.3, "PBE0": 1088.9, "ωB97M-V": 1091.4, "Hartree–Fock": 1100.5, "ZBL": 1054.6, "Kr–C": 926.8, "Molière": 1264.3}, {"distance_Å": 0.8, "r²SCAN": 654.8, "LDA": 648.0, "PBE0": 654.6, "ωB97M-V": 656.3, "Hartree–Fock": 663.9, "ZBL": 642.0, "Kr–C": 554.6, "Molière": 763.3}, {"distance_Å": 0.9, "r²SCAN": 411.6, "LDA": 406.6, "PBE0": 411.7, "ωB97M-V": 413.2, "Hartree–Fock": 419.1, "MP2": 414.1, "CCSD(T)": 415.2, "ZBL": 403.1, "Kr–C": 341.3, "Molière": 468.3}, {"distance_Å": 1.0, "r²SCAN": 266.2, "LDA": 262.2, "PBE0": 266.3, "ωB97M-V": 267.3, "Hartree–Fock": 271.8, "MP2": 267.9, "CCSD(T)": 268.7, "ZBL": 259.8, "Kr–C": 214.5, "Molière": 290.9}, {"distance_Å": 1.1, "r²SCAN": 174.3, "LDA": 170.8, "PBE0": 174.6, "ωB97M-V": 175.4, "Hartree–Fock": 180.0, "MP2": 175.5, "CCSD(T)": 176.3, "ZBL": 171.2, "Kr–C": 136.9, "Molière": 182.5}, {"distance_Å": 1.2, "r²SCAN": 112.7, "LDA": 110.1, "PBE0": 113.1, "ωB97M-V": 113.9, "Hartree–Fock": 117.1, "MP2": 113.0, "CCSD(T)": 114.0, "ZBL": 115.1, "Kr–C": 88.4, "Molière": 115.5}, {"distance_Å": 1.3, "r²SCAN": 71.91, "LDA": 69.84, "PBE0": 72.28, "ωB97M-V": 72.87, "Hartree–Fock": 75.18, "MP2": 71.76, "CCSD(T)": 72.63, "ZBL": 78.81, "Kr–C": 57.63, "Molière": 73.6}, {"distance_Å": 1.4, "r²SCAN": 45.75, "LDA": 44.12, "PBE0": 46.14, "ωB97M-V": 46.6, "Hartree–Fock": 48.41, "MP2": 45.43, "CCSD(T)": 46.2, "ZBL": 54.87, "Kr–C": 37.85, "Molière": 47.17}, {"distance_Å": 1.5, "r²SCAN": 28.98, "LDA": 27.63, "PBE0": 29.38, "ωB97M-V": 29.75, "Hartree–Fock": 31.28, "MP2": 28.61, "CCSD(T)": 29.3, "ZBL": 38.79, "Kr–C": 25.01, "Molière": 30.39}, {"distance_Å": 1.6, "r²SCAN": 18.17, "LDA": 16.73, "PBE0": 18.57, "ωB97M-V": 18.87, "Hartree–Fock": 20.24, "MP2": 17.81, "CCSD(T)": 18.43, "ZBL": 27.8, "Kr–C": 16.61, "Molière": 19.67}, {"distance_Å": 1.8, "r²SCAN": 6.323, "LDA": 5.079, "PBE0": 6.71, "ωB97M-V": 6.868, "Hartree–Fock": 8.355, "MP2": 6.03, "CCSD(T)": 6.524, "ZBL": 14.8, "Kr–C": 7.421, "Molière": 8.33}, {"distance_Å": 2.0, "r²SCAN": 1.233, "LDA": 0.195, "PBE0": 1.577, "ωB97M-V": 1.664, "Hartree–Fock": 3.192, "MP2": 1.098, "CCSD(T)": 1.442, "ZBL": 8.193, "Kr–C": 3.359, "Molière": 3.572}, {"distance_Å": 2.2, "r²SCAN": -0.879, "LDA": -1.759, "PBE0": -0.591, "ωB97M-V": -0.556, "Hartree–Fock": 0.918, "MP2": -0.878, "CCSD(T)": -0.673, "ZBL": 4.674, "Kr–C": 1.536, "Molière": 1.547}, {"distance_Å": 2.4, "r²SCAN": -1.66, "LDA": -2.416, "PBE0": -1.428, "ωB97M-V": -1.426, "Hartree–Fock": -0.055, "MP2": -1.563, "CCSD(T)": -1.468, "ZBL": 2.728, "Kr–C": 0.708, "Molière": 0.676}], "closest_approach": {"about": "The turning point of a head-on collision with that energy in the centre-of-mass frame, by interpolating each method's energies.", "values": [{"energy_eV": 1, "distance_Å": {"r²SCAN": 2.015, "LDA": 1.951, "PBE0": 2.039, "ωB97M-V": 2.044, "Hartree–Fock": 2.19, "MP2": 2.007, "CCSD(T)": 2.03, "ZBL": 2.789, "Kr–C": 2.311, "Molière": 2.305}, "formulas'_errors_in_%_of_r²SCAN's_distance": {"ZBL": 38.4, "Kr–C": 14.6, "Molière": 14.4}, "of_the_methods_but_Hartree–Fock": {"spread_in_%_of_r²SCAN's_distance": 4.6, "against_ZBL": "all stop the atoms closer together"}}, {"energy_eV": 3, "distance_Å": {"r²SCAN": 1.909, "LDA": 1.865, "PBE0": 1.925, "ωB97M-V": 1.93, "Hartree–Fock": 2.012, "MP2": 1.9, "CCSD(T)": 1.918, "ZBL": 2.364, "Kr–C": 2.029, "Molière": 2.042}, "formulas'_errors_in_%_of_r²SCAN's_distance": {"ZBL": 23.8, "Kr–C": 6.3, "Molière": 6.9}, "of_the_methods_but_Hartree–Fock": {"spread_in_%_of_r²SCAN's_distance": 3.4, "against_ZBL": "all stop the atoms closer together"}}, {"energy_eV": 10, "distance_Å": {"r²SCAN": 1.718, "LDA": 1.694, "PBE0": 1.726, "ωB97M-V": 1.729, "Hartree–Fock": 1.76, "MP2": 1.712, "CCSD(T)": 1.722, "ZBL": 1.931, "Kr–C": 1.726, "Molière": 1.757}, "formulas'_errors_in_%_of_r²SCAN's_distance": {"ZBL": 12.4, "Kr–C": 0.4, "Molière": 2.3}, "of_the_methods_but_Hartree–Fock": {"spread_in_%_of_r²SCAN's_distance": 2.1, "against_ZBL": "all stop the atoms closer together"}}, {"energy_eV": 30, "distance_Å": {"r²SCAN": 1.492, "LDA": 1.483, "PBE0": 1.495, "ωB97M-V": 1.498, "Hartree–Fock": 1.51, "MP2": 1.49, "CCSD(T)": 1.495, "ZBL": 1.577, "Kr–C": 1.456, "Molière": 1.503}, "formulas'_errors_in_%_of_r²SCAN's_distance": {"ZBL": 5.6, "Kr–C": -2.4, "Molière": 0.7}, "of_the_methods_but_Hartree–Fock": {"spread_in_%_of_r²SCAN's_distance": 1.0, "against_ZBL": "all stop the atoms closer together"}}, {"energy_eV": 100, "distance_Å": {"r²SCAN": 1.227, "LDA": 1.221, "PBE0": 1.228, "ωB97M-V": 1.229, "Hartree–Fock": 1.236, "MP2": 1.227, "CCSD(T)": 1.229, "ZBL": 1.237, "Kr–C": 1.172, "Molière": 1.232}, "formulas'_errors_in_%_of_r²SCAN's_distance": {"ZBL": 0.8, "Kr–C": -4.5, "Molière": 0.4}, "of_the_methods_but_Hartree–Fock": {"spread_in_%_of_r²SCAN's_distance": 0.7, "against_ZBL": "all stop the atoms closer together"}}, {"energy_eV": 300, "distance_Å": {"r²SCAN": 0.972, "LDA": 0.969, "PBE0": 0.972, "ωB97M-V": 0.973, "Hartree–Fock": 0.977, "MP2": 0.974, "CCSD(T)": 0.974, "ZBL": 0.967, "Kr–C": 0.927, "Molière": 0.993}, "formulas'_errors_in_%_of_r²SCAN's_distance": {"ZBL": -0.6, "Kr–C": -4.6, "Molière": 2.2}, "of_the_methods_but_Hartree–Fock": {"spread_in_%_of_r²SCAN's_distance": 0.6, "against_ZBL": "all stop the atoms farther apart"}}, {"energy_eV": 1000, "distance_Å": {"r²SCAN": 0.716, "LDA": 0.715, "PBE0": 0.716, "ωB97M-V": 0.717, "Hartree–Fock": 0.718, "ZBL": 0.71, "Kr–C": 0.686, "Molière": 0.746}, "formulas'_errors_in_%_of_r²SCAN's_distance": {"ZBL": -0.8, "Kr–C": -4.3, "Molière": 4.1}, "of_the_methods_but_Hartree–Fock": {"spread_in_%_of_r²SCAN's_distance": 0.3, "against_ZBL": "all stop the atoms farther apart"}}, {"energy_eV": 3000, "distance_Å": {"r²SCAN": 0.518, "LDA": 0.517, "PBE0": 0.518, "ωB97M-V": 0.518, "Hartree–Fock": 0.519, "ZBL": 0.513, "Kr–C": 0.4973, "Molière": 0.539}, "formulas'_errors_in_%_of_r²SCAN's_distance": {"ZBL": -1.0, "Kr–C": -4.0, "Molière": 3.9}, "of_the_methods_but_Hartree–Fock": {"spread_in_%_of_r²SCAN's_distance": 0.2, "against_ZBL": "all stop the atoms farther apart"}}]}, "momentum_transfer_cross_section": {"about": "The classical scattering integral of 1 − cos θ over the impact area, at that energy in the centre-of-mass frame, by our own quadrature. A calculated curve counts only where it's positive, so the pair's attraction is left out. The nuclear stopping is the energy that the moving atom loses to one at rest, integrated over the impact area, and so is that area times half its loss in a head-on collision. It's for the elements' mean masses, and leaves out electronic stopping.", "values": [{"energy_eV": 100, "area_Å²": {"r²SCAN": 5.36, "LDA": 5.32, "PBE0": 5.37, "ωB97M-V": 5.39, "Hartree–Fock": 5.43, "MP2": 5.36, "CCSD(T)": 5.38, "ZBL": 5.55, "Kr–C": 4.92, "Molière": 5.37}, "formulas'_errors_in_%_of_r²SCAN's_area": {"ZBL": 3.4, "Kr–C": -8.3, "Molière": 0.0}, "nuclear_stopping": {"Ag on Sn": {"energy_in_the_laboratory_eV": 191, "eV_Å²": {"r²SCAN": 511.0, "ZBL": 528.0}}, "Sn on Ag": {"energy_in_the_laboratory_eV": 210, "eV_Å²": {"r²SCAN": 562.0, "ZBL": 581.0}}}}, {"energy_eV": 300, "area_Å²": {"r²SCAN": 3.52, "LDA": 3.49, "PBE0": 3.52, "ωB97M-V": 3.52, "Hartree–Fock": 3.55, "MP2": 3.53, "CCSD(T)": 3.53, "ZBL": 3.46, "Kr–C": 3.17, "Molière": 3.58}, "formulas'_errors_in_%_of_r²SCAN's_area": {"ZBL": -1.6, "Kr–C": -9.9, "Molière": 1.9}, "nuclear_stopping": {"Ag on Sn": {"energy_in_the_laboratory_eV": 573, "eV_Å²": {"r²SCAN": 1000.0, "ZBL": 988.0}}, "Sn on Ag": {"energy_in_the_laboratory_eV": 630, "eV_Å²": {"r²SCAN": 1110.0, "ZBL": 1090.0}}}}, {"energy_eV": 1000, "area_Å²": {"r²SCAN": 1.96, "LDA": 1.95, "PBE0": 1.96, "ωB97M-V": 1.97, "Hartree–Fock": 1.98, "ZBL": 1.93, "Kr–C": 1.8, "Molière": 2.11}, "formulas'_errors_in_%_of_r²SCAN's_area": {"ZBL": -1.8, "Kr–C": -8.6, "Molière": 7.3}, "nuclear_stopping": {"Ag on Sn": {"energy_in_the_laboratory_eV": 1909, "eV_Å²": {"r²SCAN": 1870.0, "ZBL": 1840.0}}, "Sn on Ag": {"energy_in_the_laboratory_eV": 2101, "eV_Å²": {"r²SCAN": 2060.0, "ZBL": 2020.0}}}}, {"energy_eV": 3000, "area_Å²": {"r²SCAN": 1.08, "LDA": 1.07, "PBE0": 1.07, "ωB97M-V": 1.08, "Hartree–Fock": 1.08, "ZBL": 1.05, "Kr–C": 0.981, "Molière": 1.16}, "formulas'_errors_in_%_of_r²SCAN's_area": {"ZBL": -2.8, "Kr–C": -8.8, "Molière": 8.1}, "nuclear_stopping": {"Ag on Sn": {"energy_in_the_laboratory_eV": 5726, "eV_Å²": {"r²SCAN": 3070.0, "ZBL": 2990.0}}, "Sn on Ag": {"energy_in_the_laboratory_eV": 6302, "eV_Å²": {"r²SCAN": 3380.0, "ZBL": 3290.0}}}}]}, "electronic_states": {"about": "In r²SCAN. The screening is the energy as a share of the bare nuclei's repulsion. The spin is the excess of electrons with one spin over those with the other, or 2S. Where S² is well over S(S + 1), the determinant mixes several spin states, and its spin needn't be the true ground state's. Other methods' spins are given where their lowest configuration's differs. A dipole is positive if the second atom's end is. The next configuration's energy is over the lowest's, and is given only where one that was run lies within 1 eV. It has to differ in its numbers of σ, π, δ or φ electrons, or of doubly filled orbitals.", "values": [{"distance_Å": 0.35, "screening": 0.0924, "electrons": "36 σ, 38 π, 19 δ, 4 φ", "spin": 3, "S²": 3.77, "highest_filled_level_eV": -4.6, "dipole_D": -1.29, "starts_tried": 17}, {"distance_Å": 0.4, "screening": 0.073, "electrons": "36 σ, 37 π, 20 δ, 4 φ", "S²": 0.76, "highest_filled_level_eV": -3.89, "dipole_D": -1.3, "spin_in_other_methods": {"Hartree–Fock": 3}, "next_configuration_eV": 0.49, "starts_tried": 17}, {"distance_Å": 0.45, "screening": 0.0594, "electrons": "36 σ, 37 π, 20 δ, 4 φ", "S²": 0.77, "highest_filled_level_eV": -4.3, "dipole_D": -1.56, "next_configuration_eV": 0.63, "starts_tried": 20}, {"distance_Å": 0.5, "screening": 0.0492, "electrons": "36 σ, 39 π, 20 δ, 2 φ", "S²": 1.76, "highest_filled_level_eV": -5.47, "dipole_D": -2.05, "spin_in_other_methods": {"LDA": 3, "PBE0": 3, "ωB97M-V": 3}, "next_configuration_eV": 0.13, "starts_tried": 22}, {"distance_Å": 0.6, "screening": 0.0337, "electrons": "38 σ, 40 π, 19 δ", "S²": 0.76, "highest_filled_level_eV": -4.33, "dipole_D": 1.11, "starts_tried": 21}, {"distance_Å": 0.7, "screening": 0.0225, "electrons": "38 σ, 43 π, 16 δ", "S²": 0.79, "highest_filled_level_eV": -3.2, "dipole_D": 0.87, "spin_in_other_methods": {"Hartree–Fock": 3}, "next_configuration_eV": 0.89, "starts_tried": 19}, {"distance_Å": 0.8, "screening": 0.0155, "electrons": "38 σ, 43 π, 16 δ", "S²": 0.75, "highest_filled_level_eV": -5.38, "dipole_D": 1.19, "starts_tried": 8}, {"distance_Å": 0.9, "screening": 0.0109, "electrons": "37 σ, 44 π, 16 δ", "S²": 0.76, "highest_filled_level_eV": -6.62, "dipole_D": 0.28, "starts_tried": 6}, {"screening": 0.00787, "electrons": "37 σ, 44 π, 16 δ", "S²": 0.76, "highest_filled_level_eV": -6.32, "dipole_D": -0.12, "next_configuration_eV": 0.35, "starts_tried": 7}, {"distance_Å": 1.1, "screening": 0.00567, "electrons": "38 σ, 43 π, 16 δ", "S²": 0.76, "highest_filled_level_eV": -5.23, "dipole_D": 0.12, "starts_tried": 12}, {"distance_Å": 1.2, "screening": 0.004, "electrons": "39 σ, 42 π, 16 δ", "spin": 3, "S²": 3.76, "highest_filled_level_eV": -4.82, "dipole_D": 0.79, "next_configuration_eV": 0.54, "starts_tried": 14}, {"distance_Å": 1.3, "screening": 0.00276, "electrons": "39 σ, 42 π, 16 δ", "spin": 3, "S²": 3.76, "highest_filled_level_eV": -5.26, "dipole_D": 0.53, "starts_tried": 11}, {"distance_Å": 1.4, "screening": 0.00189, "electrons": "39 σ, 42 π, 16 δ", "spin": 3, "S²": 3.76, "highest_filled_level_eV": -5.08, "dipole_D": 0.22, "next_configuration_eV": 0.84, "starts_tried": 12}, {"distance_Å": 1.5, "screening": 0.00128, "electrons": "39 σ, 42 π, 16 δ", "spin": 3, "S²": 3.76, "highest_filled_level_eV": -4.89, "dipole_D": -0.13, "next_configuration_eV": 0.41, "starts_tried": 13}, {"distance_Å": 1.6, "screening": 0.000859, "electrons": "39 σ, 42 π, 16 δ", "spin": 3, "S²": 3.76, "highest_filled_level_eV": -4.75, "dipole_D": -0.47, "next_configuration_eV": 0.1, "starts_tried": 13}, {"distance_Å": 1.8, "screening": 0.000336, "electrons": "40 σ, 41 π, 16 δ", "S²": 0.76, "highest_filled_level_eV": -4.42, "dipole_D": -0.41, "spin_in_other_methods": {"Hartree–Fock": 3}, "next_configuration_eV": 0.29, "starts_tried": 13}, {"distance_Å": 2.0, "screening": 7.29e-05, "electrons": "40 σ, 41 π, 16 δ", "S²": 0.76, "highest_filled_level_eV": -4.31, "dipole_D": -0.67, "spin_in_other_methods": {"Hartree–Fock": 3}, "next_configuration_eV": 0.52, "starts_tried": 12}, {"distance_Å": 2.2, "screening": -5.71e-05, "electrons": "40 σ, 41 π, 16 δ", "S²": 0.76, "highest_filled_level_eV": -4.26, "dipole_D": -0.76, "spin_in_other_methods": {"Hartree–Fock": 3}, "next_configuration_eV": 0.65, "starts_tried": 12}, {"distance_Å": 2.4, "screening": -0.000118, "electrons": "40 σ, 41 π, 16 δ", "S²": 0.76, "highest_filled_level_eV": -4.25, "dipole_D": -0.69, "spin_in_other_methods": {"Hartree–Fock": 3}, "next_configuration_eV": 0.72, "starts_tried": 12}]}, "convergence_with_the_basis": [{"distance_Å": 0.5, "r²SCAN_eV": {"double_zeta": 3360.8, "triple_zeta": 3330.6, "quadruple_zeta": 3310.2}, "triple_over_quadruple_in_%": 0.6}, {"distance_Å": 1.0, "r²SCAN_eV": {"double_zeta": 271.2, "triple_zeta": 266.2, "quadruple_zeta": 265.1}, "triple_over_quadruple_in_%": 0.4}, {"distance_Å": 1.5, "r²SCAN_eV": {"double_zeta": 29.42, "triple_zeta": 28.98, "quadruple_zeta": 28.87}, "triple_over_quadruple_in_%": 0.4}, {"distance_Å": 1.8, "r²SCAN_eV": {"double_zeta": 6.483, "triple_zeta": 6.323, "quadruple_zeta": 6.279}, "triple_over_quadruple_in_%": 0.7}], "against_VASP": {"about": "How close VASP's PAW files can come. These are other runs than those above: r²SCAN without spin and with Fermi smearing of 0.3 eV, for the pair and its atoms, so that both codes treat spin and occupations alike. The values are free energies. VASP had its PBE-made files, a cubic box of 11 Å and the stated cutoff. Its error is against PySCF with all electrons, and includes those of its frozen cores, its overlapping spheres, its cutoff and its box, and that of PySCF's basis. The box's reached 3.5% in tests with Cs, at 3 eV. VASP's error is given as a percentage only where the all-electron repulsion is over 3 eV. A null is a run that didn't converge or finish, as VASP's may not where its spheres overlap far.", "values": [{"distance_Å": 1.0, "all_electrons_eV": 266.0, "VASP_eV": {"Ag and Sn at 400 eV": 67.47, "Ag_pv and Sn_d at 400 eV": 138.7, "Ag_sv_GW and Sn_sv_GW at 900 eV": 285.2}, "error_in_%": {"Ag and Sn at 400 eV": -74.6, "Ag_pv and Sn_d at 400 eV": -47.9, "Ag_sv_GW and Sn_sv_GW at 900 eV": 7.2}}, {"distance_Å": 1.1, "all_electrons_eV": 174.1, "VASP_eV": {"Ag and Sn at 400 eV": 45.74, "Ag_pv and Sn_d at 400 eV": 87.49, "Ag_sv_GW and Sn_sv_GW at 900 eV": 174.0}, "error_in_%": {"Ag and Sn at 400 eV": -73.7, "Ag_pv and Sn_d at 400 eV": -49.8, "Ag_sv_GW and Sn_sv_GW at 900 eV": -0.1}}, {"distance_Å": 1.2, "all_electrons_eV": 112.9, "VASP_eV": {"Ag and Sn at 400 eV": 31.61, "Ag_pv and Sn_d at 400 eV": 59.19, "Ag_sv_GW and Sn_sv_GW at 900 eV": 109.6}, "error_in_%": {"Ag and Sn at 400 eV": -72.0, "Ag_pv and Sn_d at 400 eV": -47.6, "Ag_sv_GW and Sn_sv_GW at 900 eV": -2.9}}, {"distance_Å": 1.3, "all_electrons_eV": 72.31, "VASP_eV": {"Ag and Sn at 400 eV": 22.56, "Ag_pv and Sn_d at 400 eV": 42.53, "Ag_sv_GW and Sn_sv_GW at 900 eV": 70.83}, "error_in_%": {"Ag and Sn at 400 eV": -68.8, "Ag_pv and Sn_d at 400 eV": -41.2, "Ag_sv_GW and Sn_sv_GW at 900 eV": -2.0}}, {"distance_Å": 1.4, "all_electrons_eV": 46.05, "VASP_eV": {"Ag and Sn at 400 eV": 16.66, "Ag_pv and Sn_d at 400 eV": 31.35, "Ag_sv_GW and Sn_sv_GW at 900 eV": 45.74}, "error_in_%": {"Ag and Sn at 400 eV": -63.8, "Ag_pv and Sn_d at 400 eV": -31.9, "Ag_sv_GW and Sn_sv_GW at 900 eV": -0.7}}, {"distance_Å": 1.5, "all_electrons_eV": 29.06, "VASP_eV": {"Ag and Sn at 400 eV": 12.5, "Ag_pv and Sn_d at 400 eV": 22.82, "Ag_sv_GW and Sn_sv_GW at 900 eV": 29.06}, "error_in_%": {"Ag and Sn at 400 eV": -57.0, "Ag_pv and Sn_d at 400 eV": -21.5, "Ag_sv_GW and Sn_sv_GW at 900 eV": 0.0}}, {"distance_Å": 1.6, "all_electrons_eV": 18.02, "VASP_eV": {"Ag and Sn at 400 eV": 9.162, "Ag_pv and Sn_d at 400 eV": 15.9, "Ag_sv_GW and Sn_sv_GW at 900 eV": 18.04}, "error_in_%": {"Ag and Sn at 400 eV": -49.2, "Ag_pv and Sn_d at 400 eV": -11.8, "Ag_sv_GW and Sn_sv_GW at 900 eV": 0.1}}, {"distance_Å": 1.8, "all_electrons_eV": 6.122, "VASP_eV": {"Ag and Sn at 400 eV": 3.912, "Ag_pv and Sn_d at 400 eV": 6.163, "Ag_sv_GW and Sn_sv_GW at 900 eV": 6.107}, "error_in_%": {"Ag and Sn at 400 eV": -36.1, "Ag_pv and Sn_d at 400 eV": 0.7, "Ag_sv_GW and Sn_sv_GW at 900 eV": -0.2}}, {"distance_Å": 2.0, "all_electrons_eV": 1.054, "VASP_eV": {"Ag and Sn at 400 eV": 0.577, "Ag_pv and Sn_d at 400 eV": 1.12, "Ag_sv_GW and Sn_sv_GW at 900 eV": 1.033}}, {"distance_Å": 2.2, "all_electrons_eV": -1.039, "VASP_eV": {"Ag and Sn at 400 eV": -1.15, "Ag_pv and Sn_d at 400 eV": -1.028, "Ag_sv_GW and Sn_sv_GW at 900 eV": -1.054}}, {"distance_Å": 2.4, "all_electrons_eV": -1.801, "VASP_eV": {"Ag and Sn at 400 eV": -1.844, "Ag_pv and Sn_d at 400 eV": -1.803, "Ag_sv_GW and Sn_sv_GW at 900 eV": -1.809}}]}, "run_times": ["a free atom's levels in PySCF, in r²SCAN and then Hartree–Fock, to choose its frozen core, 2 runs (1 atoms): 4 to 9 s each on 16 vCPUs (AMD EPYC).", "all-electron runs of a free atom in PySCF: a search of its configurations in r²SCAN, and then LDA, PBE0, ωB97M-V, Hartree–Fock, MP2 and CCSD(T), 2 runs (1 atoms): 29 to 31 s each on 16 vCPUs (AMD EPYC).", "all-electron runs of the pair at each distance in PySCF: a search of its configurations in r²SCAN, and then LDA, PBE0, ωB97M-V, Hartree–Fock, MP2 and CCSD(T) (2 atoms): 4,271 s on 32 vCPUs (Intel Xeon).", "a search of the pair's configurations, in all-electron Hartree–Fock in PySCF (2 atoms): 1,224 s on 16 vCPUs (AMD EPYC).", "all-electron runs of a free atom in PySCF, from each high-spin filling of its s and d orbitals: r²SCAN, LDA, PBE0, ωB97M-V, Hartree–Fock, MP2 and CCSD(T) (1 atoms): 32 s on 16 vCPUs (Intel Xeon).", "all-electron r²SCAN single points without spin in PySCF, of the pair and its atoms (2 atoms): 201 s on 16 vCPUs (AMD EPYC)."]}